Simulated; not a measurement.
{"formula": "NaAgRe2O8", "space_group": "C2/m", "property": "refractive index and optical absorption", "method": {"name": "r²SCAN+rVV10 by independent particles, moved to HSE06's gap, without excitons, local fields, phonons or spin–orbit coupling", "program": "dft", "known_error": "In our tests on 54 crystals with direct gaps over 1.2 eV, it missed the refractive index measured below the gap by 3% on average, while Abbe numbers were about a quarter too high, and absorption near the edge was often only half the measured."}, "notes": ["If p, d or f levels of Re form a band edge, spin–orbit coupling mixes them, which can brighten a weak or forbidden transition, though not one that parity forbids, and can shrink the spread between polarisations.", "The onsets share the error of HSE06's gap. In our tests on 25 oxides of early transition metals to which it gave 2 to 4 eV, HSE06 missed the measured gap, mostly an edge of absorption, by 0.4 eV on average, and was usually too wide.", "Coordinates of k are in the reciprocal axes of the conventional cell.", "The remaining notes are on the crystal's structure and ground state.", "r²SCAN+rVV10 puts Cu's and Ag's filled d levels too high, so such a compound's gap is typically 0.8 to 1.5 eV too narrow, and can close."], "caution": "Some of these results are doubtful; see the notes after them.", "values": {"refractive_index_at_long_wavelengths": 1.99, "electronic_permittivity": 3.98, "refractive_index_at_589_nm": 2.05, "refractive_index_at_589_nm_by_polarisation": {"nearly perpendicular to the ab plane": 1.95, "along b": 2.08, "at 3° from a": 2.13}, "birefringence_at_long_wavelengths": 0.151, "birefringence_at_589_nm": 0.183, "abbe_number": 22, "onset_of_direct_absorption_at_1_per_μm_eV": 4.16, "onset_above_band_gap_eV": 0.17, "onset_of_direct_absorption_at_10_per_μm_eV": 4.3, "direct_absorption_at_589_nm_per_μm": 0, "efficiency_of_an_ideal_solar_cell_0.5_μm_thick_by_direct_absorption_percent": 0.0}, "structure": {"cell": {"a": 10.658, "b": 5.976, "c": 5.889, "beta": 108.29}, "sites": [["Na", "2a", 0, 0, 0], ["Ag", "2d", 0, 0.5, 0.5], ["Re", "4i", 0.2024, 0, 0.6826], ["O", "4i", 0.1504, 0, 0.3731], ["O", "4i", 0.3731, 0, 0.7805], ["O", "8j", 0.1364, 0.233, 0.7797]], "relaxed_in": "r²SCAN+rVV10", "starting_structure": "a calculated one from the Alexandria database"}, "ground_state": {"method": "r²SCAN+rVV10", "program": "dft", "energy_above_hull_meV_per_atom": 73, "magnetic_order": "none"}, "notes_on_the_results": {"notes": ["Every transition is moved up by 1.20 eV, which makes the least direct gap 4.05 eV, as in HSE06. The band gap in HSE06 is 3.99 eV, and without phonons nothing is absorbed between the two.", "The transition across r²SCAN+rVV10's least direct gap, at the zone-boundary point k = (0.5, 0.5, −0.5), is forbidden or nearly so: its Kane energy 2|p|²/m is under 0.01 eV. The first transition at that point whose mean Kane energy is 1 eV or more lies 2.63 eV higher.", "Some polarisation reaches 1 per μm at 4.12 eV, and at 4.48 eV all of them do, a spread of 0.36 eV. The first polarisation lies at 30° from a and the last perpendicular to the ab plane, 59° apart.", "Up to 11 eV, the mean ε₂, smoothed by 0.1 eV, has peaks of 4.4 at 4.6 eV, 7.1 at 6.6 eV, 4.1 at 8.8 eV and 5.4 at 10.1 eV.", "Spin–orbit coupling, which is left out, narrows the least direct gap by 0.06 eV, and may move the onsets by as much.", "The remaining notes are on the crystal's structure and ground state.", "The crystal's relaxation moved far from the starting structure.", "The crystal's strongest bonds, judged by their lengths, formed layers before its relaxation, and now form a three-dimensional network."]}, "run_times": {"this_property": ["HSE06 single point with band energies (12 atoms, 60 k-points, bands at 3 k-points): 10 s on 16 vCPUs (AMD EPYC).", "r²SCAN+rVV10 single point with independent-particle optics (12 atoms, 96 k-points, 48-point k-mesh for the optics, 101 bands, k·p interpolation between the k-points): 62 s on 4 vCPUs (Intel Xeon).", "r²SCAN+rVV10 single point with independent-particle optics (12 atoms, 96 k-points, 1 k-point for the optics, 30 empty bands): 36 s on 4 vCPUs (Intel Xeon).", "Together these used 9.2 vCPU-minutes."]}}